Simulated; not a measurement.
{"film": "amorphous In–Ga–Zn oxide (In:Ga:Zn = 1:4:1)", "defect": "one H in an oxygen vacancy", "series": "Single H atoms in oxygen vacancies in amorphous In–Ga–Zn oxide (In:Ga:Zn = 1:4:1), from site to site", "method": "Plane-wave PAW DFT in our DFT code, at the one k-point (¼, ¼, ¼) and at the film's own fixed lattice. r²SCAN found the structures, with the middle of a smooth cutoff at 330 eV in the searches and then at 540 eV. HSE06, DD-PBE0 and HISS are single points at those structures, at 510 eV. DD-PBE0 has 1/ε∞ = 0.294 of exact exchange, by the film's calculated ε∞, and HISS is a double range-separated hybrid. An even number of electrons was relaxed without spin, and then tested for a lower magnetic state in r²SCAN, but in the hybrids only at saddles with a narrow gap. \"HSE06, relaxed\" is no single point, but has each structure converged again in HSE06. At each charge DFT relaxed starting structures about the site, and for a full shell that stayed there a learned potential proposed more. The lowest form at the site was taken, which needn't be the lowest in the cell. Where hops were searched, it then settled, step by step, into any lower minimum that it reaches with its electrons kept, either over less than 0.2 eV or, if that minimum is no hop away, by a way no higher than its lowest hop. Values are for the settled form unless they say otherwise. Only forms with the H on metal were searched, and a hydroxyl beside trapped electrons may lie lower. Further electrons count as the defect's if a metal within 4.2 Å of the H has a good share of them, so their trap may be a new bond beside it. Some starts at −1 moved metals or an O by 1 to 3 Å to make room for one, and how fast such a form arises is unknown. The learned potential followed up only the first round of those starts, and only where that gave a new or lower form. A formation energy has the Fermi level at the conduction edge, counts O from ½O₂ and H from ½H₂ at rest, and has Kumagai and Oba's correction for a charge's images. A level (q/q′) is the Fermi level at which those charges tie. Levels are counted from the same method's conduction edge in the perfect cell, with its atoms at rest, so a negative one is in the gap and a positive one in the band. That edge is at Γ, from a 2×2×2 mesh. Electrons that spread over more than a quarter of the atoms are the band's, and give no value. Atoms' shares and charges, lengths and harmonic wavenumbers are r²SCAN's. A free energy adds the ideal gas and three modes for each atom that comes or goes, and no other change in the film's vibrations or edges. To see whether the glass itself had relaxed, each full shell's form was undone, with any missing O put back in the best of up to 25 holes. A form one hop away wasn't, and may include such a gain. It's the end of one of the lowest few hops, and others may end lower. In, Ga and Zn count as bonded to O within 2.65, 2.35 and 2.5 Å, and to H within 2.45, 2.2 and 2.25. A bond to O is broken or made if it passes that by 0.15 Å on both sides. Coordinates are in Å from the O, the vacant site, the H or the middle of two H.", "film's_making": "The film is modelled by 8 cubic, periodic and stoichiometric cells of 174 atoms, with no surface and no hydrogen of their own. A learned potential cooled each from a melt, at 10 K/ps from 1,900 to 700 K, at no pressure. r²SCAN relaxed the cells to zero pressure, though a cube keeps a shear stress of about 1 GPa, and aged them: it put a vacancy (neutral, and +2) or a proton at each O, or a hydride beside each metal atom, relaxed, undid that and relaxed again, and kept any form that was over 0.04 eV lower with no O–O or metal–metal bond. A wider search can still find lower ones. A sputtered or ALD film isn't made so, and its structure may differ.", "known_errors": "At 34 sites r²SCAN's search was repeated with twice the effort and another seed. Of their 60 forms, 49 kept their energy within 0.05 eV. Seven came out lower, by up to 0.4 eV (about 30% of r²SCAN's gap), and four higher, by up to 0.75. Forms in five compositions were relaxed again in cells eight times as large, in r²SCAN at the lower cutoff and with no new search. Some bare vacancies then gave their electrons to the band, and fell by 0.4 to 1.5 eV (30% of r²SCAN's gap or more), so the small cell can hold forms that a film wouldn't. They were all three neutral ones whose filled level lay within 0.3 eV of the conduction edge, three of 13 from there to 0.7, and seven of nine at +1 within 0.6, but none of 13 deeper forms. With electrons kept at the defect, 39 levels moved by 0.05 eV (root mean square; 4% of that gap), and 81 formation energies by 0.06, but 20 others, in which more than five atoms move over 0.5 Å, by 0.18 (15%). At the same structures, 16 r²SCAN levels differed in VASP by 0.04 eV, and 40 formation energies by 0.07 (root mean squares; 3 and 5% of the gap). From each method's conduction edge, 29 levels lay on average 0.57 eV higher in r²SCAN than in the RPA with G₀W₀'s edge, and 0.40 higher in HSE06 (19 and 14% of G₀W₀'s gap). DD-PBE0's and HISS's differed from the RPA's by 2 and 5% of it (root mean squares), though their gaps are 17% wider. Those tests were made before starts that rearrange the film were added at −1. With about twice the starts, that form's energy then stayed within 0.05 eV at 11 of 16 sites, fell at two, by up to 0.7 eV (about half of r²SCAN's gap), and rose at three, by up to 0.5. In cells eight times as large, 20 forms with two electrons trapped beside one H were relaxed again too. Five of the nine whose filled level lay over r²SCAN's conduction edge or within 0.3 eV of it gave them to the band, but none of 11 deeper ones. With their electrons kept, their levels moved by 0.05 eV (root mean square; 3% of r²SCAN's gap). ", "lab_check": "We found no measured thermodynamic level or formation energy of this defect in an amorphous film, so those and their trends with composition are unchecked. In crystalline ZnO, r²SCAN makes H on an O site a shallow donor, as is observed. Five of hydrogen's harmonic wavenumbers in crystalline ZnO and In₂O₃ were 5.3% from measured ones in r²SCAN (root mean square, with the stretches' anharmonicity taken out), which just misses our bar of 5%. This defect's two were 8% low and 5% high. HSE06's gap of amorphous InGaZnO₄ is 21% under measured ones, and DD-PBE0's and HISS's are 8 to 9% over.", "cell": {"atoms": "In12 Ga48 Zn12 O102", "side_Å": 12.86, "film's_density_g/cm³": 5.53}, "site": "cell 5, site 85 (InGa2), an O that was chosen at random, apart from its cell's others", "that_O_in_the_perfect_film": {"its_metals_(and_how_many_O_each_has)": "Ga at 1.87 Å (5 O), Ga at 2.10 Å (5 O), In at 2.18 Å (6 O)", "Bader_charge_e": -1.31, "electron's_potential_energy_over_the_mean_at_O_eV": 0.67, "atoms_within_3.5_Å_xyz": "O 0.00 0.00 0.00; Ga 1.77 -0.55 -0.22; Ga -0.25 1.80 1.05; In -1.68 -1.40 0.02; O 1.37 2.38 0.40; O -0.23 1.03 2.72; O -2.01 2.16 0.41; O -2.52 -0.05 -1.61; O 1.83 -2.36 0.46; O -2.37 -0.50 1.81; O 2.61 -0.11 1.54; O 1.90 -1.54 -1.93; Ga -2.41 1.75 -1.31; O -0.82 -3.03 1.04; O 3.16 0.81 -0.89; Ga 1.50 0.41 3.04; O 0.54 -1.39 3.09; Ga 0.76 -2.76 1.91; Ga -1.19 -0.66 3.19"}, "cell's_gap_eV": {"r²SCAN": 1.69, "HSE06": 2.87, "DD-PBE0": 4.02, "HISS": 3.81, "HSE06, relaxed": 2.9}, "calculated_static_permittivity_in_the_correction": 11.9, "charges": [{"charge": "+1", "starting_structures": "27", "hydrogen_is": "H on metal", "hydrogen": [{"nearest_O_Å": 2.778, "its_metals": "Ga at 1.60 Å (4 O)", "Bader_charge_e": -0.45}], "from_the_chosen_site_Å": 0.56, "film's_change": {"furthest_move": "Ga by 0.47 Å"}, "atoms_within_3.5_Å_xyz": "H 0.00 0.00 0.00; Ga 1.54 -0.41 0.05; In -2.36 -1.38 0.39; O 1.52 -2.19 0.76; O 1.68 -1.44 -1.71; O 0.85 2.57 0.73; O 2.26 0.10 1.87; Ga -0.71 2.41 1.64; O -2.78 0.13 -1.20; O 2.79 1.03 -0.56; O -1.15 -2.81 1.29; O -2.61 -0.20 2.05; O 1.09 1.23 -2.90; O -0.60 1.25 3.03; Ga 0.41 -2.54 2.20; In 0.53 -0.81 -3.34; O -2.40 2.42 0.79", "H's_wavenumbers_cm⁻¹": [1716, 681, 632], "formation_energy_eV": {"r²SCAN": 2.83, "HSE06": 2.81, "DD-PBE0": 3.25, "HISS": 3.21, "HSE06, relaxed": 2.83}, "of_which_the_images'_correction_in_r²SCAN_eV": 0.11, "to_add_for_a_free_energy_eV": {"note": "Those two gases can't be in equilibrium together. In H₂, water sets a far lower potential for O, which wasn't calculated."}}, {"charge": "0", "starting_structures": "11, of which 7 gave electrons to the conduction band", "hydrogen_is": "a hydroxyl", "hydrogen": [{"nearest_O_Å": 0.966, "next_O_Å": 2.49, "between_those_O_Å": 3.24, "nearest_O's_metals": "Ga at 1.93 Å (6 O), In at 2.28 Å (6 O)", "Bader_charge_e": 0.57}], "trapped_electrons": {"of_the_highest_filled_level": "In with 3 O has 19% (and gains 0.66 e), Ga with 3 O has 18% (and gains 0.53 e), Ga with 3 O has 8% (and gains 0.61 e)", "closest_of_those_metals": "Ga–Ga at 2.66 Å, against 3.14 in the perfect film"}, "has_settled_at_another_O_site": {"its_metals_(and_how_many_O_each_has)": "Ga at 1.83 Å (4 O), Ga at 1.86 Å (4 O), In at 2.09 Å (5 O)", "Bader_charge_e": -1.32, "electron's_potential_energy_over_the_mean_at_O_eV": -0.59}, "from_the_chosen_site_Å": 1.11, "film's_change": {"furthest_move": "O by 3.87 Å", "move_over_0.5_Å": "1 O and 1 In", "bonds_broken": "1 In–O and 2 Ga–O", "bonds_made": "1 In–O and 1 Ga–O"}, "trapped_electrons'_Kohn–Sham_level_eV": {"r²SCAN": 0.16, "HSE06": -0.27, "DD-PBE0": -1.21, "HISS": -0.72, "HSE06, relaxed": -0.39}, "formation_energy_eV": {"r²SCAN": 3.51, "HSE06": 3.27, "DD-PBE0": 3.33, "HISS": 3.6, "HSE06, relaxed": 3.27}}, {"charge": "−1", "starting_structures": "106, of which 49 gave electrons to the conduction band, 8 trapped their charge elsewhere in the film and 1 went to another place or bonding", "hydrogen_is": "H on metal", "hydrogen": [{"nearest_O_Å": 2.774, "its_metals": "Ga at 1.59 Å (4 O)", "Bader_charge_e": -0.45}], "trapped_electrons": {"in_a_bond_whose_level_is_mixed_with_r²SCAN's_highest_valence_state,_or_lies_under_it": "In with 4 O (and gains 0.47 e), Ga with 3 O (and gains 0.73 e)", "closest_of_those_metals": "In–Ga at 2.62 Å, against 3.16 in the perfect film"}, "from_the_chosen_site_Å": 0.65, "film's_change": {"furthest_move": "O by 3.45 Å", "move_over_0.5_Å": "6 O, 1 In, 1 Zn and 2 Ga", "bonds_broken": "1 In–O and 4 Ga–O", "bonds_made": "2 In–O, 2 Ga–O and 1 Zn–O"}, "atoms_within_3.5_Å_xyz": "H 0.00 0.00 0.00; Ga 1.52 -0.45 0.07; O 1.57 -1.55 -1.68; O 1.46 -2.24 0.80; O -1.16 2.58 -0.02; O 2.62 1.04 -0.57; O 2.16 0.08 1.92; In -2.49 -1.47 0.41; Ga -0.58 2.44 1.67; O -2.91 0.02 -1.10; O -2.58 -0.16 2.00; O 1.20 2.82 1.35; O -0.60 1.26 3.05; O -1.22 -2.87 1.32; Ga 0.33 -2.54 2.23; Ga -2.73 1.92 -0.85; In 0.42 -0.93 -3.34", "H's_wavenumbers_cm⁻¹": [1782, 665, 629], "trapped_electrons'_Kohn–Sham_level_eV": {"HSE06": -2.42, "DD-PBE0": -3.48, "HISS": -3.16, "HSE06, relaxed": -2.37}, "formation_energy_eV": {"r²SCAN": 4.6, "HSE06": 4.18, "DD-PBE0": 3.71, "HISS": 4.04, "HSE06, relaxed": 4.16}, "of_which_the_images'_correction_in_r²SCAN_eV": 0.05, "to_add_for_a_free_energy_eV": {"note": "Those two gases can't be in equilibrium together. In H₂, water sets a far lower potential for O, which wasn't calculated."}}], "level_(+1/−1)_from_the_conduction_edge_eV": {"r²SCAN": 0.89, "HSE06": 0.69, "DD-PBE0": 0.23, "HISS": 0.42, "HSE06, relaxed": 0.66}, "stable_charge_at_the_conduction_edge,_before_any_hop": {"r²SCAN": "+1", "HSE06": "+1", "DD-PBE0": "+1", "HISS": "+1", "HSE06, relaxed": "+1"}, "those_methods_agree_on_it": true, "formation_energy_of_this_site's_vacancy_with_no_H,_before_any_settling_elsewhere,_by_charge_eV": {"+2": {"r²SCAN": 3.06, "HSE06": 3.11, "DD-PBE0": 4.01, "HISS": 3.79, "HSE06, relaxed": 3.15}, "0": {"r²SCAN": 3.9, "HSE06": 3.65, "DD-PBE0": 3.71, "HISS": 3.98, "HSE06, relaxed": 3.64}}, "energy_of_filling_it_from_H₂,_for_each_H,_with_electrons_at_the_conduction_edge_eV": {"from charge 0 to +1": {"r²SCAN": -1.07, "HSE06": -0.84, "DD-PBE0": -0.45, "HISS": -0.77, "HSE06, relaxed": -0.81}, "from charge +2 to +1": {"r²SCAN": -0.24, "HSE06": -0.3, "DD-PBE0": -0.75, "HISS": -0.58, "HSE06, relaxed": -0.32}}, "notes": ["At charge 0, in r²SCAN and HSE06, the highest filled level lies over the conduction edge or within 0.3 eV of it, so in a larger cell the band may take its electrons.", "At charge −1, a start whose charge was trapped further off, and so doesn't count as this defect's, lay 0.6 eV lower in the search.", "At charge −1, the film doesn't go back once the defect is undone, but in r²SCAN stays 1.62 eV over where it began."], "note_on_the_runs": "A run of rough relaxations has up to four, with the time of all and the steps of the longest.", "run_times": ["rough r²SCAN relaxations of a search, in our DFT code, 77 runs (174 atoms): 68 to 1,817 s each on 4 vCPUs (AMD EPYC, AMD EPYC 9755, Intel Xeon).", "relaxations with a learned potential, and not DFT, 2 runs (174 atoms): 6 to 10 s each on one shared H100.", "r²SCAN relaxation and single point, in our DFT code, 6 runs (174 atoms): 203 to 557 s each on 8 vCPUs (AMD EPYC, AMD EPYC 9755, Intel Xeon).", "single points in HSE06, DD-PBE0, HISS, with the search for lower states, in our DFT code, 5 runs (174 atoms): 41 to 153 s each on one H100.", "HSE06 relaxation and single point, in our DFT code, 5 runs (174 atoms): 23 to 46 s each on one H100.", "r²SCAN force constants by finite differences, in our DFT code, 3 runs (174 atoms): 294 to 530 s each on 8 vCPUs (AMD EPYC 9755, Intel Xeon).", "the molecule O₂ in each method, in our DFT code (2 atoms): 68 s on one H200.", "the molecule H₂ in each method, in our DFT code (2 atoms): 68 s on one H200.", "single points in r²SCAN, HSE06, DD-PBE0, HISS, with the search for lower states, in our DFT code (174 atoms): 129 s on one H100.", "single points in HSE06, with the search for lower states, in our DFT code (174 atoms): 39 s on one H100."]}